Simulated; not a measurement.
{"formula": "Sr2MgIr3Sn4", "space_group": "P-4m2", "property": "plasma frequency and Fermi velocity", "method": {"name": "r²SCAN", "program": "The DFT code and BoltzTraP2 26.3.1", "known_error": "In our tests on 28 metals, its plasma frequencies missed the measured ones by 13% in the median and were mostly too high, most of all in the magnets Fe and FeSn, at 1.7 and 2.6 times the measured."}, "notes": ["BoltzTraP2 interpolated the bands from 594 irreducible k-points. The sums over the Fermi surface are at 300 K, without spin–orbit coupling. The plasma frequency is Drude's, unscreened. All electrons are taken to have one mean free path λ, which isn't calculated. Correlations that make electrons heavier are left out."], "structure": {"cell": {"a": 4.522, "c": 11.32}, "sites": [["Sr", "2g", 0, 0.5, 0.257], ["Mg", "1a", 0, 0, 0], ["Ir", "1b", 0.5, 0.5, 0], ["Ir", "2g", 0, 0.5, 0.6258], ["Sn", "1c", 0.5, 0.5, 0.5], ["Sn", "1d", 0, 0, 0.5], ["Sn", "2g", 0, 0.5, 0.8591]], "relaxed_in": "r²SCAN", "starting_structure": "a calculated one from the Alexandria database"}, "values": {"plasma_frequency_eV": 3.94, "rms_fermi_velocity_1e5_m_per_s": 4.73, "resistivity_times_mean_free_path_1e-16_ohm_m2": 15.6, "lowest_plasma_frequency_eV": 2.62, "highest_plasma_frequency_eV": 4.46, "resistivity_times_mean_free_path_along_best_axis_1e-16_ohm_m2": 12.2, "resistivity_times_mean_free_path_along_worst_axis_1e-16_ohm_m2": 34.9}, "ground_state": {"method": "r²SCAN", "program": "dft", "energy_above_hull_meV_per_atom": 89, "magnetic_order": "none"}, "notes_on_the_results": {"notes": ["The plasma frequency is 4.46 eV in the ab plane and 2.62 along c, with a root mean square of 3.94. On their own k-mesh, these sums have 0.62 states per eV and atom at the Fermi level.", "The resistivity times λ is 12.2 × 10⁻¹⁶ Ω m² in the ab plane and 34.9 along c, with a harmonic mean of 15.6."]}, "run_times": {"this_property": ["r²SCAN single point with band energies (10 atoms, 196 k-points, bands at 42 k-points): 45 s on 4 vCPUs (Intel Xeon).", "r²SCAN single point with band energies, 6 runs (10 atoms, 196 k-points): from 11 s (bands at 98 k-points) to 60 s (bands at 320 k-points) on 16 vCPUs, summing to 3.5 min.", "BoltzTraP2, band interpolation and Boltzmann transport, 4 runs (10 atoms, 8 bands): from 5 s (98 irreducible k-points) to 7 s (594 irreducible k-points) on 4 vCPUs (AMD EPYC), summing to 24 s.", "Together these used 61 vCPU-minutes."]}}